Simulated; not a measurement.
{"formula": "ZrS3", "space_group": "P2_1/m", "property": "the electronic and static permittivities, Born charges and optical vibrations at Γ", "method": {"name": "the dielectric response, starting from the crystal as relaxed in PBE0", "program": "our DFT code", "run_in": "PBE0", "by_quantity": ["birefringence: PBE0, of the electrons alone, at long wavelengths; in size", "refractive index: PBE0, of the electrons alone, at long wavelengths"], "in_general": "Perturbation theory gives the electronic permittivity and, except in most magnets, the Born charges. Where it can't take the ground state's functional, another stands in. Harmonic vibrations give the ions' part. Against measurements, r²SCAN's electronic permittivity was typically 5% off (HSE06's 2%), at worst 31% high or 66% low, and the top frequency 3%. Across 120 crystals, r²SCAN's static permittivity was typically 4% off below 20, and 21% above. Our DFT code gives the electrons' response and force constants. A repeat uses VASP. Our own scripts take slopes where runs give only forces or Berry phases, impose symmetry and sum rules, find the modes, and apply Gonze and Lee's formulas.", "caveats": ["Our DFT code calculated the response to a field and the vibrations at Γ by perturbation theory in PBE0, for the relaxed crystal. The force constants come from a coarser k-mesh than usual, and are corrected by the change that r²SCAN shows between the two. The field's k-mesh was a little too coarse. So the response is corrected by two thirds of the change that r²SCAN shows from that mesh to a converged one, since HSE06's electronic permittivity changed by about that share in our tests.", "Those differ slightly, which adds to the error of any difference between the runs, and can by itself fail a check."]}, "structure": {"cell": {"a": 5.172, "b": 3.633, "c": 9.701, "beta": 96.67}, "sites": [["Zr", "2e", 0.2189, 0.25, 0.3572], ["S", "2e", 0.0149, 0.25, 0.8049], ["S", "2e", 0.617, 0.25, 0.8043], ["S", "2e", 0.7392, 0.25, 0.45]], "relaxed_in": "PBE0", "starting_structure": "a calculated one from the Materials Project"}, "values": {"electronic_permittivity": 5.72, "static_permittivity": 8.5, "refractive_index": 2.391, "birefringence": 0.651, "lowest_optical_vibration_at_Γ_in_cm⁻¹": 73, "highest_vibration_at_Γ_without_the_longitudinal_shift_in_cm⁻¹": 561, "highest_vibration_at_Γ_with_the_longitudinal_shift_in_cm⁻¹": 562}, "notes_on_the_results": {"notes": ["Our DFT code calculated the response to a field and the vibrations at Γ by perturbation theory in PBE0, for the relaxed crystal. The force constants come from a coarser k-mesh than usual, and are corrected by the change that r²SCAN shows between the two. The field's k-mesh was a little too coarse. So the response is corrected by two thirds of the change that r²SCAN shows from that mesh to a converged one, since HSE06's electronic permittivity changed by about that share in our tests. Uncorrected, its mean is 5.65.", "Electronic permittivity ε∞, with the ions held: 7.01 along b, and from 3.99 to 6.15 in the plane of a and c, with a mean of 5.72. Well below the gap and above the vibrations, the mean gives a refractive index of 2.391, and the birefringence is 0.651. Light that passes straight through the layers has indices of 2.480 and 2.648, which differ by 0.168.", "Born charges in e, as means over directions: Zr +3.43 (principal values +1.76, +2.87 and +5.65), S1 −0.80 (principal values −1.65, −0.70 and −0.06), S2 −0.78 (principal values −1.65, −0.65 and −0.03), S3 −1.85 (principal values −2.35, −2.27 and −0.91).", "Static permittivity, with the ions free and the cell held: 13.2 along b, and from 4.32 to 8.06 in the plane of a and c, with a mean of 8.51. For a field straight across the layers it is 4.32. Of the 2.80 that the ions add to the mean, 2.03 comes from the vibration at 248 cm⁻¹ (kinetic energy 51% S and 49% Zr), 0.35 from that at 299 cm⁻¹ (59% S and 41% Zr) and 0.28 from that at 235 cm⁻¹ (99% S). The polar vibrations' mean frequency, weighted by what each adds and taken over inverse squares, is 254 cm⁻¹.", "Optical vibrations at Γ, without the longitudinal shift, run from 73 to 561 cm⁻¹, and number 21. The lowest one's kinetic energy is 81% S and 19% Zr, and the highest one's 99% S. With the field that a long polar wave brings, the highest frequency in any direction is 562 cm⁻¹."]}, "run_times": {"this_calculation": ["Our DFT code, PBE0 DFPT Γ-point phonons with their ground state (8 atoms, 40 k-points): 8.3 min on 16 vCPUs (AMD EPYC).", "Our DFT code, r²SCAN DFPT Γ-point phonons with their ground state, 2 runs (8 atoms): 7 s (40 k-points) and 18 s (140 k-points) on 16 vCPUs.", "Our DFT code, PBE0 single point (8 atoms, 48 k-points): 9 s on 16 vCPUs (AMD EPYC).", "Our DFT code, PBE0 DFPT permittivity and Born charges with their ground state (8 atoms, 48 k-points): 3.6 min on 16 vCPUs (AMD EPYC).", "Our DFT code, r²SCAN DFPT permittivity and Born charges with their ground state (8 atoms, 48 k-points): 16 s on 16 vCPUs (AMD EPYC).", "Our DFT code, r²SCAN DFPT permittivity and Born charges with their ground state (8 atoms, 140 k-points, further k-points of its own for the field's response): 22 s on 16 vCPUs (AMD EPYC).", "Together these used 3.5 vCPU-hours."]}}